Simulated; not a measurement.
{"formula": "W6MoCr", "space_group": "Cmmm", "property": "optical response and colour of a metal", "method": {"name": "r²SCAN", "program": "dft", "known_error": "In our tests on 21 metals, its reflectance near 633 nm missed the measured one by 4 percentage points in the median, but by 19 to 28 in copper, TiN and AuAl₂, and in an earlier test by 38 in VN."}, "notes": ["The spectrum is that of independent particles, without local fields or spin–orbit coupling. The free electrons' damping isn't calculated, but taken as 0.1 eV. The transitions between bands are smeared by 0.1 eV, and their lifetimes, which would smooth peaks and dips, are left out.", "A reflectance is a flat surface's at normal incidence, and the colour is that of its mirror reflection in daylight. They and ε are means over polarisations. The film is free-standing and has that mean ε, and the sunlight is AM1.5G. The sphere is far smaller than the wavelength, and a value for a range is a mean over photon energy.", "These are the figures of the magnetic order that is given, and can change much with that order. The plasma energy and colour can be far off if the moments are false.", "The lowest plasmon is taken as the first energy at which ε₁ rises through zero with an ε₂ under 2, or under 5 if that zero is sharp. The strongest peak of energy loss can lie far higher. Over 8 eV ε₁ often grazes zero, so the plasmon can be many eV wide, and another zero could have counted. Its energy hasn't been tested against measurement.", "The remaining notes are on the crystal's structure and ground state.", "r²SCAN puts the magnetic metals Cr, Fe and Co too low in energy beside many of their compounds, so one that has been made can seem unstable, most of all where that element is among its competing phases."], "caution": "The crystal's structure or ground state is in some doubt; see the notes after the results.", "values": {"unscreened_plasma_energy_of_free_electrons_eV": 6.05, "least_unscreened_plasma_energy_over_polarisations_eV": 5.95, "polarisation_of_plasmon_and_onset": "none, as they are those of the mean ε", "lowest_plasmon_eV": 15.87, "interband_onset_eV": null, "reflectance_percent": {"450 nm": 56, "550 nm": 56, "633 nm": 55, "650 nm": 56}, "permittivity_at_633_nm": {"ε1": 3.6, "ε2": 25}, "interband_ε2": {"0.5 eV": 61, "0.75 eV": 84, "1 eV": 38, "1.25 eV": 30, "1.5 eV": 28, "2 eV": 25, "3 eV": 21, "5 eV": 23}, "colour_CIELAB": {"L*": 79, "a*": 0, "b*": 0, "C*": 0}, "sunlight_absorbed_by_an_opaque_piece_percent": 37, "daylight_through_a_10_nm_film_percent": 17, "width_of_hyperbolic_range_eV": 0.0, "absorption_of_a_small_sphere_in_water_um2_per_um3": {"400 to 700 nm": 10, "700 to 1350 nm": 4.4}, "mean_interband_ε2_from_800_to_2500_nm": 51}, "structure": {"cell": {"a": 6.266, "b": 8.87, "c": 4.431}, "sites": [["W", "4e", 0.25, 0.25, 0], ["W", "4h", 0.2538, 0, 0.5], ["W", "4j", 0, 0.2513, 0.5], ["Mo", "2a", 0, 0, 0], ["Cr", "2b", 0.5, 0, 0]], "relaxed_in": "r²SCAN", "starting_structure": "a calculated one from the Alexandria database"}, "ground_state": {"method": "r²SCAN", "program": "dft", "energy_above_hull_meV_per_atom": 72, "magnetic_order": "ferromagnetic", "kind_of_order_is_decided_in_this_method": false}, "notes_on_the_results": {"notes": ["The free electrons' plasma energy is 6.05 eV (6.1 along a, 6.1 along b and 5.9 along c). The mean ε₁ first rises through zero at 1.73 eV, but with an ε₂ of 26 that is too damped to count as a plasmon. The lowest zero that is sharp, or has little loss, is the plasmon at 15.87 eV.", "Up to 8 eV, the mean ε₂ of the transitions between bands has local peaks of 107 at 0.6 eV and 24 at 5.2 eV. It is already over 1 at 0.3 eV, the lowest energy that is looked at, so no onset is given. A clear window, in which it stays under 1 just above the plasmon, is looked for only where the plasmon lies under 5 eV.", "The absorption of a small sphere of it in water has no strong, clear peak between 0.5 and 5 eV, but rises to 22 μm² per μm³ by 5 eV. The sphere's plasmon needs ε₁ near −3.5 and a small ε₂.", "From 4.93 eV to 5.02 eV, ε₁ is negative for one polarisation and positive for another. But to count as hyperbolic it has to be larger in size than ε₂ in both, and no such range is 0.05 eV wide. Within that stretch it comes nearest at 4.98 eV, where ε is 0.59 + 23i along a, −0.64 + 24i along b and 0.18 + 24i along c.", "The remaining notes are on the crystal's structure and ground state.", "The magnetic order is undecided, since the lowest states are too close to rank with confidence. DFT often gives a metal weak moments that the real one lacks, so this one's may not be real."]}, "run_times": {"this_property": ["r²SCAN single point with independent-particle optics (8 atoms, 720 k-points, 138 bands, k·p interpolation between the k-points, spin-polarised): 80 s on 16 vCPUs (AMD EPYC)."]}}